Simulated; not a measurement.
{"formula": "Fe3Al", "space_group": "Fm-3m", "property": "surface energy and work function", "of": {"face": "(1 1 0)", "termination": "Fe3Al, with Fe3Al at 2.04 Å beneath it as cut"}, "method": {"name": "r²SCAN on a slab", "program": "dft", "known_error": "In our r²SCAN tests on four faces of Fe and Ni, work functions were 0.25 to 1.0 eV too low, and Fe's mean surface energy matched measurement; other magnets' are untested."}, "notes": ["The slab was started in the crystal's magnetic order, and no other was tried at the face.", "The surface stress is rough: in our test on one face of a metal, it went from 0.8 to 1.9 N/m with the mesh and the thickness.", "The moments are sizes, for each element's outermost atoms, however deep those lie. Each is within a sphere whose radius is about 0.4 of its atom's shortest bond, so a change in that bond at the face changes the value by that alone.", "The cut breaks 33.8 Fe–Al (2.50 to 2.89 Å) and 33.8 Fe–Fe (2.50 to 2.89 Å) bonds per nm², for the two new faces together.", "The slab is bare and stoichiometric. A learned potential (PET-OMat) chose its cut and starting positions, from which r²SCAN relaxed it. A reconstruction may have been missed, and no other thickness was tried.", "The remaining notes are on the crystal's structure and ground state.", "A real form can lie above another if it is made at high pressure or temperature. DFT can also misrank two forms, as r²SCAN puts rutile above anatase, and hcp Co above bcc.", "r²SCAN puts the magnetic metals Cr, Fe and Co too low in energy beside many of their compounds, so one that has been made can seem unstable, most of all where that element is among its competing phases.", "r²SCAN can give a metal moments that are too large, or that the real one lacks, and can choose the wrong order."], "caution": "The crystal's structure or ground state is in some doubt; see the notes after the results.", "structure": {"cell": {"a": 5.785}, "sites": [["Fe", "4a", 0, 0, 0], ["Fe", "8c", 0.25, 0.25, 0.25], ["Al", "4b", 0.5, 0.5, 0.5]], "relaxed_in": "r²SCAN", "starting_structure": "a calculated one from the Materials Project", "slab": {"atoms": 20, "thickness_A": 10.2, "surface_cell": {"a": 4.09, "b": 5.78, "gamma": 90.0}}}, "values": {"surface_energy_J_per_m2": 2.1, "work_function_eV": 4.76, "tensile_surface_stress_averaged_over_directions_N_per_m": 1.6, "outer_atoms_move_out_from_slab_middle_A": {"Fe": {"least": -0.19, "greatest": 0.05}, "Al": 0.05}, "moment_within_spheres_of_topmost_atoms_μB": {"Fe": 2.87}, "their_moment_within_spheres_in_the_crystal_μB": {"Fe": 2.64}}, "ground_state": {"method": "r²SCAN", "program": "dft", "energy_above_hull_meV_per_atom": 41, "magnetic_order": "ferromagnetic"}, "notes_on_the_results": {"notes": ["The remaining notes are on the crystal's structure and ground state.", "Another structure of this formula, one from the Materials Project in space group Pm-3m, lies 34 meV per atom below the crystal."]}, "run_times": {"this_property": ["The learned potential PET-OMat, screening and relaxations of candidate slabs, 3 runs (at most 96 atoms): from 21 s (1 face) to 68 s (7 faces) on 16 vCPUs, summing to 2.1 min.", "r²SCAN relaxation in a fixed cell, 5 runs (spin-polarised, cell with vacuum): from 61 s (16 atoms, 81 k-points, 4 steps) to 17 min (32 atoms, 54 k-points, 8 steps) on 16 vCPUs, summing to 29 min.", "r²SCAN single point, 6 runs (spin-polarised): from 87 s (20 atoms, 140 k-points, cell with vacuum) to 6.5 min (32 atoms, 112 k-points, cell with vacuum) on 16 vCPUs, summing to 16 min.", "r²SCAN single point, 3 runs (4 atoms, spin-polarised): from 70 s (3,920 k-points) to 2.4 min (4,480 k-points) on 4 vCPUs (AMD EPYC), summing to 5.2 min.", "Together these used 13 vCPU-hours.", "These runs were for 5 cuts of its faces together."]}}